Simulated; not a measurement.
{"property": "core-level binding energies and their shifts (XPS)", "surface": "amorphous Si₃N₄ with 4.3 F and 4.3 NH per nm²", "species": "O3 (ozone), after a reaction on the surface. It is split into O (bonded to the surface's N) and O2 (bonded to the surface's Si). Within the adsorbate 1 O–O bond opened. Within the slab 1 Si–N bond opened.", "structure_from": "r²SCAN+rVV10 in our DFT code relaxed it, after a search with a learned potential. That search was for the whole adsorbate and met this product on the way, so other products may lie lower, and the barrier to it wasn't calculated. In that functional it lies at -1.77 eV from the clean slab and the free adsorbate.", "series": ["Core levels of the products of the adsorption of oxidants on amorphous Si₃N₄ with 4.3 F and 4.3 NH per nm², changing the oxidant"], "slab": "The slab was cut from a glass that learned NEP potentials quenched from the melt, and that r²SCAN+rVV10 relaxed to zero stress. Its lower part is held, and the cut bonds there are capped with H. The learned PET-MAD-S 1.6 annealed both the glass and the slab's top, and r²SCAN+rVV10 then chose among several forms. Here its cell has 31 Si, 41 N, 18 H, 5 F and 3 O in all, on 1.16 nm², which makes 0.86 of the added species per nm². This is one patch of 1.2 nm² of one glass, whose sites differ from each other and from other patches'. Its top has tetrahedra that share an edge, which may be unusually reactive. The clean face is metastable, as a rearranged form of a slab of 95 atoms lies about 1.7 eV lower in r²SCAN+rVV10.", "definition": "A binding energy is the energy that takes one electron out of that atom's core shell, with the other electrons relaxed and the nuclei held, as in the main line of an X-ray photoelectron spectrum (XPS). It counts from the clean face's vacuum level, with the substrate's own lines held where they are on the clean face, as spectra are aligned in practice. A measured spectrum counts from the sample's Fermi level, and so lies several eV lower, so it's the distances between the lines here, the substrate's included, that compare with one. A shift is this line less the other, so that a positive one is a higher binding energy. Its initial-state part is the change in the depth of the shell's Kohn–Sham level without a hole, and its final-state part is the rest, which is negative where the hole is better screened. Satellites, multiplets and vibrations are left out.", "method": "Plane-wave PAW DFT in VASP 6.6.1, in r²SCAN, HSE06 and PBEsol, all on that one structure, with a cutoff of 450 eV, real-space projectors, Gaussian smearing of 0.05 eV, the Γ point, and the Coulomb kernel cut off across the vacuum. The PAW files are Si_GW, N_GW, H, F and O. Each energy is the difference of two self-consistent total energies, with and without the hole (ΔSCF). The hole is spherical and has no spin, and the rest of the core is frozen. The runs have no spin. The electron leaves the slab. Our own classical correction turns the thin slab, with a hole in every cell, into a thick solid with one hole. It treats the hole as a charge in a layered dielectric (after Komsa and Pasquarello, Phys. Rev. Lett. 110, 095505, 2013), whose permittivity is the slab's own answer to a field in r²SCAN. With a hole the bands' fillings are held, with few or no empty bands, so VASP's warnings of too few bands and of their order are expected. The energy is minimised until a step gains under 3 meV, or for at most 16 steps (twice, if those still gain over 30), in PBEsol from the ground state's orbitals, and then in each other functional from the last one's. That aims at the state which grows out of the ground state, though where the hole pulls an empty level down, electrons can drift into it. Charges are Bader's, from critic2, and count the hole's own. They're only a rough guide to a shift, since a hole makes its atom's basin swell, and the border between two atoms of one element moves easily. So a species' gain of Bader electrons overstates what the hole draws from the slab, most of all where its atom is bonded to the surface. A bond here is a distance within about 0.4 Å of the sum of two covalent radii.", "scale": "The calculation gives only differences, so each functional is made to match one measured line of each element, which no shift depends on: O 1s at 539.9 eV in H2O gas (as given by Ozaki et al., 2016); Si 2p3/2 at 107.1 eV in SiH4 gas (our estimate from the 107.3 eV that Ozaki et al., 2016 give for Si 2p, which we take for the doublet's centre); N 1s at 405.52 eV in NH3 gas (as given by Jana and Herbert, 2023).", "known_errors": "Our lab check was on OH, water and small molecules on oxides, half of them on TiO₂. r²SCAN missed 14 measured shifts between two lines of one element in one sample by 0.30 eV on average, or 11% of their mean size (HSE06 by 0.31 eV and PBEsol by 0.29 eV), and by 1.1 at most, and had the right sign in 14 of the 14 of 0.2 eV or more. It missed 4 distances between lines of unlike elements by 0.34 eV on average, or 0.16% (HSE06 by 0.26 eV and PBEsol by 0.53 eV), and by 0.5 at most. That met our own marks. It had no case like this one, with such a species on this sort of substrate, so these values' errors may be larger. On the molecules by which we chose the PAW files, r²SCAN's shifts differed on average from those of all-electron PySCF, whose whole core relaxes, by 0.03 eV for O (2%; 8 molecules; 0.05 eV in the final-state part alone), 0.18 eV for Si (7%; 6 molecules; 0.11 eV in the final-state part alone) and 0.04 eV for N (1%; 8 molecules; 0.02 eV in the final-state part alone). In tests on a few insulators and semiconductors, a line moved by 0.03 eV on average and 0.16 at most with the holes twice as far apart, at the same coverage (21 holes, in PBEsol); by 0.03 eV on average and 0.10 at most with a thicker slab (9 holes, in PBEsol); by 0.01 eV on average and 0.08 at most with a finer k-mesh (15 holes, in PBEsol); by 0.03 eV on average and 0.13 at most with a cutoff of 600 eV and exact projectors (9 holes, in r²SCAN). Between our thin slabs of one compound, the distance of the substrate's own lines from each other varies by up to about 0.4 eV (0.7 in SrTiO₃). No shift of a surface species from a free molecule was checked against measurements, and such a one also has the error of the face's vacuum level. The lines are for this coverage, and include the field of the species in the other cells. In three PBEsol tests outside metals, a quarter of the coverage moved a line by 0.14 to 0.37 eV, or 14 to 27% of the species' change to the vacuum level. A line also depends on its structure: bonds 0.02 Å shorter moved one molecule's Hf 4f by 0.22 eV.", "substrate": {"about": "Its own lines are of a hole on one atom near the clean slab's middle, which is only 5 Å under its outermost atoms, moved by their initial-state shifts to the mean of that element's atoms there.", "binding_energy_eV": {"Si 2p3/2": {"r²SCAN": 107.01, "HSE06": 107.09, "PBEsol": 106.86}, "N 1s": {"r²SCAN": 402.81, "HSE06": 402.91, "PBEsol": 402.93}}, "standard_deviation_of_those_atoms'_levels_in_r²SCAN_eV": {"Si": 0.25, "N": 0.38}, "electronic_permittivity_in_the_slab's_middle_in_r²SCAN": 4.0, "change_of_the_vacuum_level_from_the_clean_face's_in_r²SCAN_eV": 0.86}, "lines": [{"line": "O 1s", "atom": "O1", "which_is": "O in O2, bonded to O, and to Si of the surface", "atoms_like_it_with_itself": 1, "bond_lengths_ang": {"O": [1.38], "surface Si": [1.67]}, "height_over_the_clean_face's_outermost_heavy_atom_ang": -0.1, "binding_energy_eV": {"r²SCAN": 537.94, "HSE06": 537.87, "PBEsol": 538.11}, "shifts": [{"from": "free O3's O bonded to O", "eV": {"r²SCAN": -3.81, "HSE06": -3.88, "PBEsol": -3.66}, "initial-state_part_in_r²SCAN_eV": -1.44, "final-state_part_in_r²SCAN_eV": -2.37}], "in_r²SCAN": {"bader_charge_without_and_with_the_hole_e": [-0.78, -0.46], "species'_gain_of_bader_electrons_with_the_hole": 0.37, "correction_for_the_hole's_images_already_included_eV": 2.41}}, {"line": "O 1s", "atom": "O2", "which_is": "O, bonded to N of the surface", "atoms_like_it_with_itself": 1, "bond_lengths_ang": {"surface N": [1.27]}, "height_over_the_clean_face's_outermost_heavy_atom_ang": 0.4, "rerun": "So r²SCAN and HSE06 were run again from r²SCAN's own ground state, which stops sooner, with less of that transfer, and those are the values here. Where a transfer is real, the first value may be the better one. PBEsol's correction for the images takes the new dipole too. At first r²SCAN gave 537.44 eV.", "doubt": "Its energy was slow to settle, probably as electrons drifted into a level that the hole pulls down. So every functional's value may include some or all of that transfer, and a measured line may be split, or lie higher. ", "binding_energy_eV": {"r²SCAN": 537.65, "HSE06": 537.8, "PBEsol": 537.64}, "shifts": [{"from": "free O3's O bonded to O", "eV": {"r²SCAN": -4.1, "HSE06": -3.96, "PBEsol": -4.13}, "initial-state_part_in_r²SCAN_eV": -1.59, "final-state_part_in_r²SCAN_eV": -2.51}], "in_r²SCAN": {"bader_charge_without_and_with_the_hole_e": [-0.35, -0.27], "species'_gain_of_bader_electrons_with_the_hole": 0.56, "correction_for_the_hole's_images_already_included_eV": 2.46}}, {"line": "O 1s", "atom": "O3", "which_is": "O in O2, bonded to O", "atoms_like_it_with_itself": 1, "bond_lengths_ang": {"O": [1.38]}, "height_over_the_clean_face's_outermost_heavy_atom_ang": 0.6, "doubt": "Its energy was slow to settle, probably as electrons drifted into a level that the hole pulls down. So every functional's value may include some or all of that transfer, and a measured line may be split, or lie higher. ", "binding_energy_eV": {"r²SCAN": 536.61, "HSE06": 536.58, "PBEsol": 536.78}, "shifts": [{"from": "free O3's O bonded to O", "eV": {"r²SCAN": -5.14, "HSE06": -5.17, "PBEsol": -4.99}, "initial-state_part_in_r²SCAN_eV": -2.0, "final-state_part_in_r²SCAN_eV": -3.14}], "in_r²SCAN": {"bader_charge_without_and_with_the_hole_e": [-0.2, -0.12], "species'_gain_of_bader_electrons_with_the_hole": 0.52, "correction_for_the_hole's_images_already_included_eV": 2.41}}, {"line": "Si 2p3/2", "atom": "Si4", "which_is": "surface Si bonded to 3 N, and to O of the species", "atoms_like_it_with_itself": 1, "bond_lengths_ang": {"N": [1.72, 1.75, 1.78], "species O": [1.67]}, "height_over_the_clean_face's_outermost_heavy_atom_ang": -1.7, "binding_energy_eV": {"r²SCAN": 107.12, "HSE06": 107.2, "PBEsol": 106.98}, "shifts": [{"from": "the substrate's own line", "eV": {"r²SCAN": 0.11, "HSE06": 0.11, "PBEsol": 0.12}, "initial-state_part_in_r²SCAN_eV": -0.02, "final-state_part_in_r²SCAN_eV": 0.13}], "in_r²SCAN": {"bader_charge_without_and_with_the_hole_e": [3.08, 3.01], "correction_for_the_hole's_images_already_included_eV": 2.23}}, {"line": "N 1s", "atom": "N5", "which_is": "surface N bonded to H and Si, and to O of the species", "atoms_like_it_with_itself": 1, "bond_lengths_ang": {"H": [1.02], "Si": [1.77], "species O": [1.27]}, "height_over_the_clean_face's_outermost_heavy_atom_ang": -0.4, "binding_energy_eV": {"r²SCAN": 405.44, "HSE06": 405.49, "PBEsol": 405.48}, "shifts": [{"from": "the substrate's own line", "eV": {"r²SCAN": 2.62, "HSE06": 2.58, "PBEsol": 2.55}, "initial-state_part_in_r²SCAN_eV": 2.33, "final-state_part_in_r²SCAN_eV": 0.29}], "in_r²SCAN": {"bader_charge_without_and_with_the_hole_e": [-0.74, -0.83], "correction_for_the_hole's_images_already_included_eV": 2.42}}], "agreement_of_the_functionals": {"shifts_whose_sign_they_agree_on": 5, "shifts_whose_sign_they_disagree_on": 0, "their_mean_span": "0.13 eV, or 4% of the shifts' mean size"}, "clean_face's_top_atoms'_binding_energies_in_r²SCAN_eV": ["N bonded to H and 2 Si, 1.8 Å deep: 403.38", "Si bonded to F and 3 N, 2.2 Å deep: 107.42", "Si bonded to F and 3 N, 1.5 Å deep: 107.99", "Si bonded to 4 N, 3.0 Å deep: 107.02", "N bonded to 3 Si, 3.1 Å deep: 402.11", "N bonded to 3 Si, 2.1 Å deep: 403.18"], "structure": {"about": "In Å, with z along the outward normal. The atoms with lines are numbered, and the rest of the species and the slab's nearest atoms follow.", "cell_ang": [[10.728, 0.0, 0.0], [0.593, 10.854, 0.0], [0.0, 0.0, 20.0]], "atoms": ["O1 0.00 0.00 0.00", "O2 -2.39 0.23 0.59", "O3 -0.68 0.96 0.72", "Si4 0.20 0.67 -1.52", "N5 -2.25 -0.70 -0.27", "H -1.84 -1.57 0.08", "N -1.23 0.98 -2.43", "N 0.92 2.23 -1.24", "Si -2.32 -0.26 -1.98", "N 0.94 -0.69 -2.40", "Si 2.31 2.03 -2.29", "N 1.27 1.83 -3.71", "N -3.96 0.13 -2.18", "N -1.72 -1.65 -2.78", "Si -0.18 3.59 -1.28", "Si -0.13 -1.62 -3.40", "N 3.18 0.58 -1.91", "F -0.64 4.01 0.17", "Si 2.61 -0.76 -2.89", "Si -1.67 2.35 -3.50", "N -4.13 -2.69 -2.00", "H 3.40 0.44 -0.93", "Si -4.96 -1.23 -2.02", "H -4.76 2.08 -0.74", "H -4.18 -3.30 -1.19", "F -0.71 -3.72 -0.74", "N -1.70 3.54 -2.24", "Si 1.39 0.55 -4.89"]}, "run_times": ["the ground state of a slab in VASP, in PBEsol and then r²SCAN and then HSE06, with its answer to a field (98 atoms): 599 s on 16 vCPUs (Intel Xeon).", "a core hole of a slab in VASP, in PBEsol and then r²SCAN and then HSE06, 5 runs (98 atoms): 257 to 489 s each on 16 vCPUs (AMD EPYC, Intel Xeon).", "a core hole of a slab in VASP, in r²SCAN and then HSE06 (98 atoms): 478 s on 16 vCPUs (Intel Xeon)."]}